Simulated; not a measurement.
{"formula": "Ni2NbGa", "space_group": "Fm-3m", "property": "relaxed structure and ground state", "method": {"name": "PBE+D3", "program": "dft", "in_general": "The crystal is relaxed with density functional theory in a plane-wave PAW code, using PBE+D3, with spin. That is PBE, a GGA functional, with the D3(BJ) correction for dispersion forces. DFT starts from a learned potential's guess (PET-MAD or PET-OMat) where that lies near the starting structure, and from the starting structure too where the guess goes far. A few collinear magnetic orders are tried wherever a moment survives, and the relaxation keeps the starting symmetry unless such an order lowers it. All this is at 0 K, for perfectly ordered crystals, without zero-point energy, spin–orbit coupling or a Hubbard U."}, "values": {"volume_Å3_per_atom": 12.97, "density_g_per_cm3": 8.96, "formation_energy_eV_per_atom": -0.378, "band_gap_eV": 0.0, "magnetic_order": "none"}, "structure": {"cell": {"a": 5.921}, "sites": [["Ni", "8c", 0.25, 0.25, 0.25], ["Nb", "4a", 0, 0, 0], ["Ga", "4b", 0.5, 0.5, 0.5]], "relaxed_in": "PBE+D3", "starting_structure": "a calculated one from the Materials Project", "before_relaxation": {"space_group": "Fm-3m", "cell": {"a": 5.947}, "sites": [["Ni", "8c", 0.25, 0.25, 0.25], ["Nb", "4a", 0, 0, 0], ["Ga", "4b", 0.5, 0.5, 0.5]]}}, "notes_on_the_results": {"notes": ["Relaxed Ni₂NbGa: space group Fm-3m, 4 atoms in the primitive cell, 12.97 Å³ per atom, 8.96 g/cm³", "Neighbours: Ni has 4 Ga at 2.56 Å, 4 Nb at 2.56 Å and 6 Ni at 2.96 Å. Nb has 8 Ni at 2.56 Å and 6 Ga at 2.96 Å. Ga has 8 Ni at 2.56 Å and 6 Nb at 2.96 Å.", "Formation energy: −0.378 eV per atom, from ferromagnetic fcc Ni (space group Fm-3m), bcc Nb (space group Im-3m) and α-Ga (space group Cmce).", "Magnetism: no moments. No lower state came from starting with parallel spins.", "Band gap (PBE+D3): none, so it is a metal. The density of states at the Fermi level, averaged over about 0.1 eV, is 0.55 per eV per atom."]}, "run_times": {"this_calculation": ["PBE+D3 single point, 4 runs (4 atoms): from 4 s (9×9×9 k-mesh, light settings) to 11 s (6×6×6 k-mesh, spin-polarised) on 4 vCPUs, summing to 25 s.", "PBE+D3 relaxation, 2 runs (4 atoms): 12 s (16×16×16 k-mesh, 4 steps) and 14 s (9×9×9 k-mesh, 5 steps) on 4 vCPUs (Intel Xeon).", "PBE+D3 single point with band energies (4 atoms, 1,024 k-points, bands at 145 k-points): 14 s on 4 vCPUs (Intel Xeon).", "s-dftd3, D3 dispersion energies at several volumes (4 atoms): 2 s on 4 vCPUs (AMD EPYC).", "Together these used 4.5 vCPU-minutes."]}}